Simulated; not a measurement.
{"step": "SiClI3* → SiI3* + Cl*", "face": "Mo₃Si(110)", "about": "Part of a network of reactions for the thermal atomic layer deposition of Mo3Si on itself. The slab was cut from the crystal at rev-vdW-DF2's lattice (a = 4.891 Å), and is 6.7 Å thick, with its lowest 44% of atoms held and Si outermost. In rev-vdW-DF2 it had the lowest surface energy of 15 endings of 5 low-index faces that aren't polar, each in its smallest cell, at chemical potentials midway between those of the film's equilibria with its two neighbouring solids. In rev-vdW-DF2's tests of this slab with Cl, CO and an adatom, a finer k-mesh than the energies' moved an energy of adsorption by up to 0.008 eV (0.5%), a wider cell (where the site was the same) by 0.005 eV (0.3%), and more held layers by 0.05 eV (3.1%), where the percentages are of those energies' mean size.", "method": "Plane-wave PAW DFT in our DFT code. rev-vdW-DF2 made the structures and vibrations, from starts that learned potentials proposed, and r²SCAN+rVV10, optB88-vdW and RPBE are single points on those structures. optB88-vdW is close kin to rev-vdW-DF2, so their agreement shows little, and RPBE has no dispersion, so it binds large fragments too weakly. A star marks what is adsorbed. Each fragment is alone in its cell on a clean face, where a film that grows is crowded and rough. Energies are electronic, with no zero-point energy unless they say so. The slab is Mo48Si24, with its lowest 32 atoms held, in a cell of 1.35 nm² by 25 Å, with a dipole correction. Its k-mesh is 2×2 shifted for structures and 3×3 shifted for energies, which are extrapolated from a Gaussian smearing of 0.2 eV. Each energy had a search for lower electronic states. rev-vdW-DF2's also tested for a magnet, and the other methods have spin only where it found one. Wavenumbers are with the slab held still, so by the reduced mass the stretch of a bond to one of its atoms is too low, by up to about half where that atom is much the lighter. Reactants and products are each at their lowest found, and apart, from runs that aren't among those timed here. For a metal complex that any cycle doses, a whole silane, H2, O2, O3 and N2O, that is only among the forms in which it lands from the gas. Free molecules and solids were relaxed in rev-vdW-DF2 too, in cells and meshes of their own, and each method has one cutoff for them and the slab. Atoms count as bonded within 1.22 times the sum of their covalent radii plus 0.1 Å, and hollows of different stacking aren't told apart.", "search": "The learned potential PET-MAD began 36 scans and 80 guesses with the bonds half made, and refined the lowest. Another learned potential climbed from 32 copies of the lowest tops. DFT tried 1 of the lowest paths, and a lower one may exist. Moves between sites and conformers are taken to be faster than the step. One calculator jumped between all these structures, which is the likely cause of any warning on its trajectory's energy.", "known_errors": ["Against 15 barriers of small molecules on Ru, Rh, Ir and NiAl, derived from measurements (three are those of functionals that match molecular beams, one of them RPBE), the mean absolute error was 0.41 eV (46% of the mean size) in rev-vdW-DF2, 0.50 (55%) in r²SCAN+rVV10, 0.35 (39%) in optB88-vdW and 0.16 (18%) in RPBE. On average rev-vdW-DF2 put the 7 from the gas 0.56 eV (77%) too low, the 5 splittings on the surface 0.29 eV (31%) too low and the 3 recombinations 0.28 eV (22%) too high. In rev-vdW-DF2, 29 differences between them of over 0.2 eV (0.87 on average) were 58% off, and 86% had the right sign. So rev-vdW-DF2 missed our pass mark (0.2 eV and 25%, with differences under 50% off and 85% right in sign). RPBE met it. Trends between faces are barely tested. No measured case had a halogen, a precursor or a large ligand, or was on Mo or a silicide.", "A random 162 steps were searched again on PET-MAD alone, about three times as hard and from another seed. In rev-vdW-DF2 its top was over 0.1 eV lower (about 14% of a typical barrier) in 24, and that much higher in 11. Only 10 of the lower ones were converged saddles that lead to the products, and those were at most 0.5 eV lower.", "As a test of the program alone, VASP made r²SCAN+rVV10 single points on the same structures for 1099 steps of smaller fragments without spin. Its barriers differed from our DFT code's by a mean 0.004 eV (0.6% of their mean size), and by at most 0.03."], "outcome": "On the lowest proposed path DFT couldn't converge this step's saddle, so the barrier is only an estimate, which may be too high or too low. The top is no stationary point: DFT relaxed it with its reacting coordinates held where PET-MAD's path was highest, and with springs on any other bond within the adsorbate that was about to part. ", "reaction_energy_eV": {"rev-vdW-DF2": -0.23, "r²SCAN+rVV10": -0.2, "optB88-vdW": -0.23, "RPBE": -0.33, "range": "0.13 eV, 53% of their mean size (0.03 eV without RPBE)", "signs": "agree"}, "in_rev-vdW-DF2": {"apart": {"SiClI3*": "Si to 1 Si; I to 1 Mo (×3)", "Cl*": "Cl to 1 Mo and 1 Si", "SiI3*": "Si to 1 Mo; I to 1 Mo (×2)"}, "at_the_top": {"bonds_to_the_slab_Å": {"Cl1–Mo(s)": [2.39], "Si2–Si(s)": [2.32], "I3–Mo(s)": [2.9], "I4–Mo(s)": [2.9], "I5–Mo(s)": [2.92]}, "own_bonds_Å": {"Si2–I3": 2.81, "Si2–I4": 2.87, "Si2–I5": 2.86}, "bader_charge_e": -1.03, "bader_charges_e": {"Cl1": -0.55, "Si2": 0.46, "I3": -0.3, "I4": -0.31, "I5": -0.33}, "work_function_eV": {"clean": 4.7, "with_it": 5.1}, "d_band_centre_of_the_bonded_atoms_when_clean_eV": -0.28, "largest_move_of_a_slab_atom_Å": 0.23, "wavenumbers_cm-1": "49i 34 38 41 46 54 73 84 96 100 101 111 133 267 284", "structure_Å": "Cl1 0.00 0.00 1.97; Si2 2.33 3.22 1.56; I3 3.64 0.84 2.25; I4 -0.41 3.73 2.25; I5 3.85 5.45 2.53; Mo(s) -0.16 -0.21 -0.41; Si(s) 1.36 1.94 -0.10; Mo(s) 3.12 0.11 -0.51; Mo(s) -0.94 3.00 -0.51; Mo(s) 3.87 5.48 -0.39"}}, "notes": ["Past the top further bonds part, to give Cl* + 3 I* + Si*, so the path doesn't end at the equation's products, and any backward rate follows only from detailed balance."], "run_times": ["a search for a fragment's poses with the learned potential PET-MAD (77 atoms): 774 s on 16 vCPUs (AMD EPYC).", "a search for a step's saddles with the learned potential PET-MAD (77 atoms): 2,976 s on 16 vCPUs (AMD EPYC).", "rev-vdW-DF2 search for a saddle and its ends in our DFT code, with the learned potential PET-MAD choosing the steps (77 atoms): 3,844 s on 16 vCPUs (AMD EPYC).", "rev-vdW-DF2 relaxation of a slab in our DFT code (72 atoms): 31 s on 16 vCPUs (AMD EPYC).", "rev-vdW-DF2 single point on a slab in our DFT code, with a search for lower electronic states, 3 runs (72 to 77 atoms): 15 to 458 s each on 16 vCPUs (AMD EPYC).", "r²SCAN+rVV10 single point on a slab in our DFT code, with a search for lower electronic states, 2 runs (72 to 77 atoms): 108 to 246 s each on 16 vCPUs (AMD EPYC).", "optB88-vdW single point on a slab in our DFT code, with a search for lower electronic states, 2 runs (72 to 77 atoms): 43 to 86 s each on 16 vCPUs (AMD EPYC).", "RPBE single point on a slab in our DFT code, with a search for lower electronic states, 2 runs (72 to 77 atoms): 35 to 54 s each on 16 vCPUs (AMD EPYC).", "searches for saddles and their ends with a learned potential, and not DFT (77 atoms): 29 s on one shared H100.", "rev-vdW-DF2 force constants of an adsorbate by finite differences in our DFT code (77 atoms): 634 s on 16 vCPUs (Intel Xeon)."]}